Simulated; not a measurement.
{"material": "amorphous SiO₂/largely crystalline HfO₂ with an oxide layer of Cs", "family": "dipole layers between amorphous silica and largely crystalline hafnia", "design": {"dopant": "Cs", "codopant": null, "share": 50}, "added_cations_1e14_per_cm2": {"Cs": 7.26}, "method": "Learned potentials made this structure. NEP89 quenched the two films, and PET-MAD relaxed them, and then, with every mass set to 25 u, melted the middle of the stack at 5000 K, held it at 3200 K for 4.5 ps, cooled it to 1400 K in 9 ps and then to 100 K, and relaxed it. r²SCAN at 500 eV (PAW, Γ point, dipole correction) then relaxed it for up to 12 steps, towards 0.12 eV/Å. Atoms tagged 0 stayed where the potentials put them, and those tagged 2 moved as one body. The undoped stacks' and crystalline oxides' values were calculated beforehand in the DFT code, with the same PAW files. A threshold shift is the vacuum step of a blank, which is the same stack with a layer of HfO₂, less this stack's.", "check_against_measurements": "This method missed its check: for six elements, differences between mean shifts were 0.32 V off, where 0.25 was allowed and predicting no change gives 0.44. That supports a large change's direction, and not its size. The other quantities are unchecked. No measured shift was compared for Cs.", "limits": "There is no silicon channel, gate metal or fixed charge, and the layer was put at the interface by hand. The potentials have no explicit long-range electrostatics. PET-MAD's energies favour large dipoles more than r²SCAN's do, so it probably exaggerates differences between layers. The slab's free faces can set its gap. The melt's height is fixed by an assumed volume for each oxide, which the added thickness mostly repeats.", "note": "This is one small glass. Its step scatters from glass to glass by 0.6 to 1.2 V, depending on the layer, so only the mean of many is a prediction. A state's shares are as the DFT code divides it among the atoms, and another division would give other shares.", "zero_of_the_shifts": "The blank only adds HfO₂ to HfO₂, which should shift nothing, yet its vacuum step lies 0.26 ± 0.05 V from that of the stack with no layer, for an unknown cause. So the zero of these shifts is unsure by about that much, and those from the blank were mostly more negative than the measured ones.", "threshold_shift_of_all_cells_V": {"mean": -2.41, "standard_error": 0.131, "cells": 118, "mean_from_the_stack_with_no_layer": -2.133}, "r2SCAN": {"vacuum_step_hafnia_less_silica_eV": 1.267, "slab_gap_eV": 2.377, "highest_filled_state_shares": {"O": 0.92, "Si": 0.0, "Hf": 0.04, "Cs": 0.04}, "lowest_empty_state_shares": {"O": 0.64, "Si": 0.17, "Hf": 0.0, "Cs": 0.19}, "threshold_shift_V": -3.266, "largest_force_left_eV_per_angstrom": 0.071, "dopants": {"Cs": {"effective_coordination_number": 4.17, "oxygen_bond_angstrom": 2.948, "share_of_its_oxygens_on_Si": 0.42, "share_of_its_oxygens_on_Hf": 0.58}}, "Si_O_Si_bridges": 47, "oxygens_on_one_Si": 2, "O_O_bonds": 0}, "HSE06_on_that_structure": {"vacuum_step_hafnia_less_silica_eV": 1.181, "slab_gap_eV": 3.284}, "structure_from_the_learned_potentials": {"cell_angstrom": [10.5, 10.5, 30.0], "elements": "O O O O Si O O Si O O O Si O O Si O O Si O O O O O O O O O O Si O Si O Si O O Si O Si O O O O Si O Si O O Si O O Si Si Si O O Si O O O O O Si Si O Si Si O Si Si Si O O O O O O O O O O O Hf Hf O Hf Hf O O O O O O O O O O O O O Hf O Hf O Hf O O O Hf O O O O Hf O O O O O Hf O Hf O Hf Hf Hf Hf Hf Hf Hf Hf O O O Hf Hf O O Hf O O O Hf O Hf Cs Cs O O O Cs Cs Cs O Cs Cs Cs", "tags": "101111010100111100110011010010011000100010010101010101110000000101001001112111112221212111222121222222121211122211112212112111112122122222221112111111111111", "positions_angstrom": [[7.887, 9.892, 12.245], [8.316, 8.392, 5.197], [4.383, 3.925, 11.395], [0.982, 0.259, 11.823], [1.271, 1.767, 11.366], [8.763, 4.69, 11.961], [6.318, 6.711, 5.018], [4.16, 2.303, 11.329], [1.421, 1.264, 5.272], [6.515, 0.574, 9.926], [6.534, 1.057, 5.697], [5.37, 5.598, 5.71], [4.453, 9.421, 10.083], [4.452, 4.977, 9.15], [8.505, 8.825, 11.301], [0.172, 2.838, 11.906], [9.181, 1.003, 5.338], [1.27, 0.757, 8.569], [5.524, 1.725, 12.06], [8.208, 2.106, 11.47], [0.269, 9.429, 5.473], [5.67, 9.144, 5.505], [8.068, 7.328, 11.944], [3.246, 7.35, 8.975], [2.613, 5.385, 7.313], [6.579, 5.578, 10.734], [7.86, 4.992, 7.874], [8.038, 2.604, 7.055], [5.468, 4.514, 10.292], [3.978, 0.631, 5.473], [2.709, 4.539, 5.929], [9.087, 6.143, 9.847], [3.667, 8.028, 10.43], [3.137, 3.019, 6.226], [5.168, 0.045, 7.77], [8.206, 8.943, 8.097], [1.111, 9.856, 9.347], [0.126, 0.5, 5.856], [1.202, 4.577, 5.337], [2.591, 0.856, 7.642], [1.272, 1.898, 9.743], [9.595, 8.329, 7.519], [6.825, 8.054, 5.78], [4.346, 7.032, 11.417], [2.78, 1.459, 6.141], [4.094, 1.504, 9.903], [8.992, 4.563, 5.535], [8.088, 5.955, 11.138], [10.44, 6.802, 5.544], [6.35, 3.162, 10.003], [10.389, 5.257, 6.017], [0.975, 9.409, 10.898], [3.793, 6.082, 8.154], [10.154, 8.611, 11.28], [9.479, 3.633, 9.663], [6.734, 1.829, 10.898], [3.939, 5.173, 5.041], [8.042, 10.459, 7.532], [7.034, 8.044, 7.408], [0.086, 0.824, 7.468], [4.993, 6.322, 7.111], [9.786, 8.22, 5.903], [7.77, 4.099, 6.525], [8.119, 8.855, 9.698], [9.235, 4.966, 8.744], [5.028, 0.236, 9.35], [6.305, 4.276, 5.866], [5.329, 0.082, 6.147], [9.254, 3.307, 11.243], [7.97, 1.132, 6.42], [10.423, 5.112, 7.652], [2.252, 8.478, 11.182], [8.614, 0.011, 17.43], [9.869, 3.422, 21.33], [5.788, 7.065, 24.927], [9.777, 7.151, 21.358], [4.541, 3.549, 21.354], [7.47, 1.471, 19.845], [4.981, 0.099, 21.29], [8.296, 6.822, 17.666], [8.551, 1.813, 23.165], [1.831, 8.81, 24.554], [4.417, 0.061, 23.454], [4.683, 1.891, 19.179], [9.664, 3.563, 23.454], [5.536, 5.265, 20.839], [5.829, 5.308, 22.971], [1.757, 5.049, 18.907], [10.15, 8.758, 19.212], [6.819, 6.546, 19.848], [8.23, 7.059, 24.98], [2.978, 0.061, 24.978], [3.302, 5.312, 23.166], [1.886, 3.562, 20.992], [0.537, 7.063, 24.926], [9.583, 5.278, 19.539], [5.788, 3.561, 24.929], [0.58, 8.809, 22.969], [2.978, 3.561, 24.982], [1.83, 5.311, 24.554], [8.229, 0.06, 24.978], [7.083, 8.81, 24.555], [2.031, 10.32, 20.61], [1.831, 1.809, 24.554], [1.802, 7.073, 20.712], [0.579, 5.312, 22.968], [9.978, 0.082, 21.28], [0.806, 8.742, 20.912], [4.713, 7.062, 21.359], [3.301, 1.812, 23.165], [8.553, 8.81, 23.165], [8.55, 5.312, 23.164], [8.749, 7.25, 19.571], [7.726, 3.919, 17.884], [2.085, 1.85, 19.102], [7.625, 9.022, 20.068], [8.229, 3.562, 24.981], [5.829, 1.803, 22.972], [3.447, 0.218, 19.145], [0.578, 1.802, 22.97], [3.134, 3.599, 18.803], [5.876, 6.073, 16.175], [7.081, 1.809, 24.556], [5.752, 8.723, 20.747], [6.667, 5.608, 17.819], [0.845, 5.271, 20.712], [0.863, 1.827, 20.775], [8.613, 3.388, 19.681], [4.416, 3.562, 23.458], [5.803, 1.984, 20.841], [2.978, 7.06, 24.979], [5.829, 8.809, 22.971], [3.028, 3.493, 16.923], [9.667, 0.062, 23.453], [7.081, 5.311, 24.556], [3.301, 8.811, 23.164], [0.538, 3.563, 24.924], [4.416, 7.063, 23.455], [5.788, 0.062, 24.927], [0.537, 0.061, 24.926], [9.969, 1.883, 19.221], [8.871, 0.044, 19.305], [7.007, 3.807, 20.802], [9.667, 7.062, 23.452], [3.151, 7.298, 17.613], [4.354, 4.424, 14.643], [4.899, 4.925, 18.93], [3.001, 10.231, 17.389], [4.706, 9.061, 19.187], [8.431, 8.537, 15.457], [0.919, 1.192, 16.498], [5.37, 8.996, 13.216], [2.709, 2.161, 12.037], [0.003, 4.917, 16.747], [6.239, 1.504, 16.833], [1.663, 5.487, 11.125]]}, "structure_after_r2SCAN": {"cell_angstrom": [10.5, 10.5, 30.0], "elements": "O O O O Si O O Si O O O Si O O Si O O Si O O O O O O O O O O Si O Si O Si O O Si O Si O O O O Si O Si O O Si O O Si Si Si O O Si O O O O O Si Si O Si Si O Si Si Si O O O O O O O O O O O Hf Hf O Hf Hf O O O O O O O O O O O O O Hf O Hf O Hf O O O Hf O O O O Hf O O O O O Hf O Hf O Hf Hf Hf Hf Hf Hf Hf Hf O O O Hf Hf O O Hf O O O Hf O Hf Cs Cs O O O Cs Cs Cs O Cs Cs Cs", "tags": "101111010100111100110011010010011000100010010101010101110000000101001001112111112221212111222121222222121211122211112212112111112122122222221112111111111111", "positions_angstrom": [[8.104, 9.996, 12.165], [8.316, 8.392, 5.197], [4.345, 3.88, 11.318], [0.925, 0.247, 11.776], [1.268, 1.758, 11.354], [8.812, 4.738, 11.97], [6.318, 6.711, 5.018], [4.159, 2.256, 11.331], [1.421, 1.264, 5.272], [6.555, 0.578, 9.91], [6.534, 1.057, 5.697], [5.37, 5.598, 5.71], [4.58, 9.331, 10.068], [4.503, 4.959, 9.091], [8.576, 8.82, 11.272], [0.195, 2.86, 11.892], [9.181, 1.003, 5.338], [1.27, 0.757, 8.569], [5.556, 1.744, 12.038], [8.202, 2.175, 11.486], [0.269, 9.429, 5.473], [5.67, 9.144, 5.505], [8.049, 7.364, 11.893], [3.294, 7.327, 9.022], [2.613, 5.385, 7.313], [6.577, 5.522, 10.78], [7.86, 4.992, 7.874], [8.038, 2.604, 7.055], [5.465, 4.481, 10.262], [3.978, 0.631, 5.473], [2.709, 4.539, 5.929], [9.049, 6.153, 9.819], [3.734, 7.997, 10.486], [3.137, 3.019, 6.226], [5.168, 0.045, 7.77], [8.206, 8.943, 8.097], [1.134, 9.842, 9.32], [0.126, 0.5, 5.856], [1.202, 4.577, 5.337], [2.591, 0.856, 7.642], [1.262, 1.895, 9.731], [9.595, 8.329, 7.519], [6.825, 8.054, 5.78], [4.355, 6.994, 11.501], [2.78, 1.459, 6.141], [4.089, 1.404, 9.931], [8.992, 4.563, 5.535], [8.085, 5.971, 11.132], [10.44, 6.802, 5.544], [6.347, 3.14, 9.944], [10.389, 5.257, 6.017], [1.011, 9.383, 10.868], [3.793, 6.082, 8.154], [10.22, 8.522, 11.226], [9.468, 3.636, 9.657], [6.754, 1.842, 10.879], [3.939, 5.173, 5.041], [8.042, 10.459, 7.532], [7.034, 8.044, 7.408], [0.086, 0.824, 7.468], [4.993, 6.322, 7.111], [9.786, 8.22, 5.903], [7.77, 4.099, 6.525], [8.148, 8.864, 9.683], [9.235, 4.966, 8.744], [5.071, 0.185, 9.37], [6.305, 4.276, 5.866], [5.329, 0.082, 6.147], [9.274, 3.348, 11.246], [7.97, 1.132, 6.42], [10.423, 5.112, 7.652], [2.324, 8.527, 11.193], [9.47, 1.256, 16.621], [10.704, 4.651, 20.478], [6.638, 8.29, 24.083], [10.608, 8.353, 20.499], [5.361, 4.771, 20.496], [8.294, 2.683, 19.01], [5.785, 1.325, 20.427], [9.098, 8.03, 16.814], [9.401, 3.039, 22.321], [2.681, 10.036, 23.709], [5.267, 1.287, 22.61], [5.513, 3.116, 18.313], [10.514, 4.789, 22.61], [6.36, 6.486, 20.014], [6.679, 6.533, 22.127], [2.533, 6.264, 18.069], [10.962, 9.962, 18.356], [7.637, 7.753, 18.993], [9.08, 8.285, 24.136], [3.828, 1.286, 24.134], [4.152, 6.537, 22.322], [2.719, 4.795, 20.115], [1.387, 8.288, 24.081], [10.38, 6.488, 18.691], [6.638, 4.786, 24.085], [1.43, 10.035, 22.124], [3.828, 4.786, 24.137], [2.68, 6.536, 23.709], [9.079, 1.286, 24.134], [7.933, 10.035, 23.711], [2.864, 11.504, 19.742], [2.681, 3.034, 23.71], [2.624, 8.291, 19.85], [1.429, 6.537, 22.123], [10.82, 1.31, 20.422], [1.626, 9.952, 20.07], [5.549, 8.293, 20.506], [4.151, 3.038, 22.321], [9.403, 10.036, 22.32], [9.4, 6.538, 22.319], [9.557, 8.468, 18.728], [8.517, 5.122, 17.041], [2.921, 3.054, 18.269], [8.457, 10.237, 19.247], [9.079, 4.788, 24.137], [6.679, 3.028, 22.128], [4.286, 1.43, 18.307], [1.428, 3.028, 22.125], [3.93, 4.822, 18.006], [6.589, 7.269, 15.396], [7.931, 3.035, 23.712], [6.578, 9.953, 19.911], [7.468, 6.814, 17.011], [1.632, 6.499, 19.883], [1.692, 3.053, 19.938], [9.425, 4.594, 18.85], [5.266, 4.788, 22.614], [6.619, 3.207, 19.994], [3.828, 8.286, 24.135], [6.679, 10.034, 22.127], [3.746, 4.736, 16.106], [10.517, 1.287, 22.608], [7.931, 6.536, 23.712], [4.151, 10.036, 22.32], [1.388, 4.788, 24.079], [5.266, 8.288, 22.611], [6.639, 1.288, 24.083], [1.387, 1.287, 24.081], [10.801, 3.11, 18.383], [9.707, 1.263, 18.509], [7.825, 5.022, 19.957], [10.517, 8.287, 22.608], [3.897, 8.486, 16.971], [5.399, 5.262, 14.031], [5.697, 6.138, 18.1], [3.82, 11.431, 16.547], [5.581, 10.297, 18.315], [9.777, 9.813, 14.784], [1.758, 2.459, 15.724], [5.699, 9.26, 13.636], [2.708, 2.1, 12.04], [0.776, 6.124, 15.997], [7.098, 2.523, 16.022], [1.842, 5.624, 12.091]]}, "run_times": ["melt and quench of 2 cells with the learned potential PET-MAD, 64 runs (156 atoms): 2,062 to 5,764 s each on 4 vCPUs (AMD EPYC, Intel Xeon).", "r²SCAN relaxation, 125 runs (156 atoms): 145 to 1,074 s each on 16 vCPUs (AMD EPYC, Intel Xeon).", "HSE06 single point, 4 runs (156 atoms): 440 to 993 s each on 16 vCPUs (AMD EPYC, Intel Xeon)."]}